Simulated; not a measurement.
{"formula": "YFeO4", "space_group": "I4_1/amd", "property": "magnetocrystalline anisotropy and orbital moments", "method": {"name": "r²SCAN with spin–orbit coupling, in the projected form, by second variation", "program": "dft", "known_error": "Our tests hardly cover such a crystal, and so don't give its error. r²SCAN has no unique form for spins that can tilt. On 60 random magnets with small cells, in the DFT code but with older PAW data and coarser k-meshes, the spin–orbit part in its multicollinear form, which we trust less, differed from the projected form's by a median of 21%, and had the other sign for 6. In the projected form, second variation came within 10% of self-consistent runs for 56 of the 58 of those that had both."}, "notes": ["These values belong to the calculated collinear order, which may well not be the real one, and another order would have others.", "None of the insulators with first-row d³ or high-spin d⁵ ions that we set against measurement had a measured anisotropy over 0.3 meV per magnetic atom. Where the calculated one was larger, PBE and r²SCAN have differed by as much as a factor of two or three.", "The anisotropy is for 0 K, and includes the dipolar energy. We haven't tested the orbital moments against measurements.", "The remaining notes are on the crystal's structure and ground state.", "In our tests on oxides, the gap in r²SCAN with a U missed measured ones by 0.5 eV on average, and was about as often too wide as too narrow.", "r²SCAN+U can choose the wrong magnetic order, or give one to a crystal that really has none."], "values": {"anisotropy_constant_MJ_per_m3": -2.64, "anisotropy_energy_meV_per_magnetic_atom": -1.3, "easy_plane_at_right_angles_to": "c", "direction_is_clear_of_the_known_error": null, "field_that_turns_it_out_of_the_plane_T": 15, "spin_magnetisation_T": 0.44, "orbital_moments_μB": {"spins along c": {"Fe": 0.016, "O": 0.001}, "spins along a": {"Fe": -0.013, "O": 0.004}}}, "structure": {"origin_choice": 2, "cell": {"a": 7.062, "c": 6.351}, "sites": [["Y", "4a", 0, 0.75, 0.125], ["Fe", "4b", 0, 0.25, 0.375], ["O", "16h", 0, 0.0743, 0.1894]], "relaxed_in": "r²SCAN+U (U = 2.5 eV on Fe)", "starting_structure": "a calculated one from the Alexandria database"}, "ground_state": {"method": "r²SCAN+U", "program": "dft", "energy_above_hull_meV_per_atom": 204, "magnetic_order": "ferromagnetic"}, "notes_on_the_results": {"notes": ["These values may be far off, even in sign, since it is an insulator whose Fe has 3 of one spin's d orbitals, and none of the other's, over 80% full, but doesn't lie in an octahedron of anions.", "Spin–orbit coupling is added to the collinear state by second variation. In r²SCAN the spin moments within atomic spheres are Fe 2.13, O 0.11 μB. This calculation leaves out the U, so its moments and gap differ from the ground state's. Without spin–orbit coupling, and on a rough k-mesh, the gap is about 0.3 eV.", "The spins come out lying in the plane at right angles to c. Along c they cost 1.30 meV per magnetic atom more, so K = −2.64 MJ/m³.", "In meV per magnetic atom, the energy along a less that along c is made of −1.31 from spin–orbit coupling in second variation and +0.00 from the dipolar fields between the atoms (without a sample's shape). Half the change in each element's spin–orbit energy is Y −0.01, Fe −1.33, O +0.04. That splits what two elements cause together equally between them, and would add up to the first part if second order were exact.", "Orbital moments are means over a site's atoms, projected on orthogonalised (Löwdin) atomic orbitals, in second variation, and positive where parallel to the atom's spin.", "As a magnet it has no easy axis, and so no magnetic hardness.", "The dipolar part is summed over the spin density of the run without spin–orbit coupling. It leaves out each atom's field on itself, taking an atom to be all the points that lie nearest to it. With touching spheres as the atoms, it would be −0.01 meV per magnetic atom, in place of +0.00.", "In its projected form, r²SCAN sees the spin density only along the direction that is being tested, so a tilt of the spins away from that direction has no exchange field.", "The finest k-mesh has 1,000 points, with a smearing of 0.05 eV. The directions are compared by their free energies at that smearing. The PAW data and the cutoff, of 594 eV, are the defaults of the DFT code.", "The remaining notes are on the crystal's structure and ground state.", "The gap depends on the magnetic order: on the k-points of the final runs in r²SCAN+U, an order with opposed spins at +5.9 meV per Fe has a gap about 0.5 eV wider than the given order's."]}, "run_times": {"this_property": ["r²SCAN single point (12 atoms, 5×5×5 k-mesh, spin-polarised): 16 s on 4 vCPUs (Intel Xeon).", "NumPy and SciPy, dipolar sum over the spin density: 9 s on 4 vCPUs (Intel Xeon).", "r²SCAN single point with force-theorem magnetic anisotropy, continued from the converged state (12 atoms, 5×5×5 k-mesh, 10×10×10 k-mesh for the non-self-consistent bands, spin-polarised): 2.0 min on 4 vCPUs (Intel Xeon).", "Together these used 9.5 vCPU-minutes."]}}